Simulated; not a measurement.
{"formula": "RbCuFe2Cl8", "space_group": "C2/m", "property": "Mössbauer parameters", "of": {"nucleus": "57Fe"}, "method": {"name": "r²SCAN+rVV10", "program": "dft", "known_error": ""}, "notes": ["The parameters are for atoms at rest. Velocities are for the γ ray of 14.41 keV. They are calculated without the U, on the structure and in the magnetic order that r²SCAN+U+rVV10 gave. The splitting has the sign of eQVzz, for the excited level's tabulated quadrupole moment Q of +160 mb (Stone, IAEA, INDC(NDS)-0833, 2021).", "The isomer shift is against α-iron, at room temperature, from the density at the nucleus by a straight line that is fitted to the measured shifts of 37 sites. It puts iron(III) oxides about 0.1 mm/s too high, and high-spin iron(II) salts as much too low. A negative field opposes the moment. The field isn't given as a value for a crystal with a gap, or with O, S, F, Cl or Br, since in high-spin iron(III) salts the functional gives only about 55% of the measured one, and in high-spin iron(II) salts the orbital and dipolar parts, which are left out, can cancel most of it.", "The gradients are those of the magnetic state, whose order, uneven filling of the orbitals or slight distortion can give a site a gradient or an asymmetry that the structure's symmetry forbids.", "The remaining notes are on the crystal's structure and ground state.", "r²SCAN binds monovalent Cu in halides too weakly against divalent Cu and the metal, by 0.3 to 0.5 eV for each Cu atom in our tests against measurement. So it makes the real CuCl, CuBr and CuI unstable, and halides with less Cu too stable.", "In our tests on five chlorides and bromides, the gap in r²SCAN with a U was up to 1.5 eV too narrow.", "r²SCAN+U+rVV10 can choose the wrong magnetic order, or give one to a crystal that really has none."], "structure": {"cell": {"a": 9.957, "b": 7.09, "c": 9.118, "beta": 100.15}, "sites": [["Rb", "2a", 0, 0, 0], ["Cu", "2c", 0, 0, 0.5], ["Fe", "4i", 0.3951, 0, 0.7091], ["Cl", "4i", 0.2383, 0, 0.5035], ["Cl", "4i", 0.3195, 0, 0.9229], ["Cl", "8j", 0.0288, 0.2487, 0.7021]], "relaxed_in": "r²SCAN+U+rVV10 (U = 2.5 eV on Fe)", "starting_structure": "a calculated one from the Alexandria database"}, "values": {"sites": {"Fe": {"isomer_shift_mm_per_s": 0.38, "quadrupole_splitting_mm_per_s": -0.41, "Vzz_1e21_V_per_m2": -2.42, "asymmetry": 0.34, "Vzz_axis": "at 46° to its shortest bond (to Cl)", "contact_hyperfine_field_T": null, "spin_moment_in_atomic_sphere_μB": 3.73}}}, "ground_state": {"method": "r²SCAN+U+rVV10", "program": "dft", "energy_above_hull_meV_per_atom": 62, "magnetic_order": "antiferromagnetic"}, "notes_on_the_results": {"notes": ["At Fe the calculation gives a contact hyperfine field of −18.5 T.", "By Löwdin's projections, Fe's d orbitals hold 6.10 electrons, and dxy + dx²−y² − (dxz + dyz)/2 − dz² is −0.07, with z along the axis of Vzz. These counts move charge from anions to cations, so they compare only between sites with like neighbours, and to about 0.03 electron. A positive imbalance makes Vzz more positive, but uneven p orbitals, which aren't counted, often outweigh it."]}, "run_times": {"this_property": ["r²SCAN+rVV10 single point, 2 runs (24 atoms, spin-polarised): 28 s (60 k-points) and 33 s (18 k-points) on 16 vCPUs (Intel Xeon).", "r²SCAN+rVV10 single point with electric field gradients (24 atoms, 60 k-points, spin-polarised): 48 s on 16 vCPUs (Intel Xeon).", "r²SCAN+rVV10 single point (24 atoms, 60 k-points, spin-polarised): 83 s on 16 vCPUs (Intel Xeon).", "Together these used 51 vCPU-minutes."]}}